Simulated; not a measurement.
{"formula": "C16H14S4", "space_group": "P2_1/c", "property": "spin–orbit splittings at the band edges", "method": {"name": "r²SCAN with spin–orbit coupling", "program": "dft", "known_error": "In our tests on 11 semiconductors with no atom heavier than tellurium, r²SCAN's split-off energies were typically 5% under the measured ones (in Carrier and Wei, arXiv:cond-mat/0403409), while its gaps are usually too narrow, and its spin splittings have had only one test against measurement (Sakano et al., arXiv:1205.3005)."}, "notes": ["The bands, and so the gap, were made self-consistent with spin–orbit coupling, with no atom moved.", "The crystal has an inversion, which with time reversal keeps every level twofold, so no band's spins are split.", "Coordinates of k are in the reciprocal axes of the conventional cell.", "The remaining notes are on the crystal's structure and ground state.", "In a crystal of molecules, the gap in r²SCAN+rVV10 was typically 35 to 45% narrower than by G₀W₀ in our tests."], "values": {"r²SCAN_gap_without_the_coupling_eV": 2.03, "r²SCAN_gap_with_the_coupling_eV": 2.03, "valence_top_at": "Γ", "conduction_bottom_at": "near k = (0, 0.42, 0)", "valence_spin_splitting_meV": 0, "valence_spin_splitting_coefficient_α_eV_Å": 0, "conduction_spin_splitting_meV": 0, "conduction_spin_splitting_coefficient_α_eV_Å": 0}, "structure": {"cell": {"a": 10.047, "b": 8.693, "c": 8.829, "beta": 106.9}, "sites": [["C", "4e", 0.0246, 0.0384, 0.0806], ["C", "4e", 0.199, 0.7235, 0.404], ["C", "4e", 0.2244, 0.0044, 0.4739], ["C", "4e", 0.2617, 0.624, 0.8989], ["C", "4e", 0.2808, 0.1476, 0.4613], ["C", "4e", 0.3569, 0.6046, 0.8117], ["C", "4e", 0.3741, 0.1657, 0.3729], ["C", "4e", 0.4116, 0.0392, 0.2977], ["H", "4e", 0.014, 0.0217, 0.832], ["H", "4e", 0.1378, 0.0447, 0.1219], ["H", "4e", 0.1536, 0.5085, 0.0451], ["H", "4e", 0.253, 0.2461, 0.5211], ["H", "4e", 0.384, 0.7036, 0.7523], ["H", "4e", 0.4183, 0.2219, 0.8641], ["H", "4e", 0.4838, 0.0526, 0.2279], ["S", "4e", 0.032, 0.7357, 0.4245], ["S", "4e", 0.277, 0.561, 0.3852]], "relaxed_in": "r²SCAN+rVV10", "starting_structure": "a measured one from the Crystallography Open Database"}, "ground_state": {"method": "r²SCAN+rVV10", "program": "dft", "energy_above_hull_meV_per_atom": 160, "magnetic_order": "none"}, "notes_on_the_results": {"notes": ["Without the coupling, neither edge is a threefold level that lies clear of the other bands, so no split-off energy is given."]}, "run_times": {"this_property": ["r²SCAN single point, 2 runs (68 atoms): 7 s (18 k-points) and 25 s (60 k-points) on 16 vCPUs.", "r²SCAN single point with band energies, 3 runs (68 atoms, 18 k-points): from 18 s (bands at 9 k-points) to 45 s (bands at 60 k-points) on 16 vCPUs (Intel Xeon), summing to 90 s.", "r²SCAN+SOC single point with band energies (68 atoms, 18 k-points, with a search for the band edges over many further k-points): 53 s on 16 vCPUs (Intel Xeon).", "Together these used 47 vCPU-minutes."]}}